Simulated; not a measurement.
{"formula": "SrSnSi3O9", "space_group": "P-6c2", "property": "point defect", "of": {"defect": "Al on Si's site"}, "method": {"name": "HSE06 supercell at one k-point, with the atoms held where r²SCAN left them after a search in PBEsol, and corrected for its size", "program": "VASP 6.6.1, with our DFT code for the band gap and the permittivities, and pydefect 0.10.1 for the correction", "known_error": "Only two deep acceptors' levels were checked, which were 0.06 and 0.13 eV deeper than measured; it binds localised holes less deeply than our study in r²SCAN, by up to 2 eV in the widest gaps."}, "notes": ["Charges from +1 to −1 were calculated, in a supercell of 84 atoms whose images lie 9.9 Å apart. There, at one mean-value k-point, away from Γ, VASP relaxed nine defect structures with PBEsol, and then, with r²SCAN, the best at each charge that the defect held. A relaxation stops, often at its first step in the second functional, once it is predicted to gain under 4 meV more in the first or 8 meV in the second, and that gain is counted. One that runs out of steps may have up to 50 meV left. The size correction (after Kumagai and Oba) uses a static permittivity of 7.2 to 7.6 by axis.", "Only the nearest neighbours are listed, so longer bonds may be left out.", "The remaining notes are on the crystal's structure and ground state.", "The gap in r²SCAN is typically 20 to 30% too narrow, by our tests."], "caution": "Some of these results are doubtful; see the notes after them.", "structure": {"cell": {"a": 6.614, "c": 9.902}, "sites": [["Sr", "2a", 0, 0, 0], ["Sn", "2c", "1/3", "2/3", 0], ["Si", "6k", 0.4379, 0.0497, 0.25], ["O", "6k", 0.4157, 0.2852, 0.25], ["O", "12l", 0.0873, 0.3969, 0.1135]], "relaxed_in": "r²SCAN", "starting_structure": "a guess, made by putting other elements into another crystal's structure, and relaxing or resizing it with learned potentials"}, "values": {"host_band_gap_eV": 5.73, "stable_charges": [0, -1], "further_charges_may_be_stable": true, "transition_levels": [{"charges": "0/-1", "above_valence_band_eV": 1.09, "below_conduction_band_eV": 4.63}]}, "ground_state": {"method": "r²SCAN", "program": "our DFT code", "energy_above_hull_meV_per_atom": 0, "magnetic_order": "none"}, "notes_on_the_results": {"notes": ["VASP then ran HSE06 on two of the defect's structures and on the perfect cell, with the atoms held. Those are the states that were stable in r²SCAN or might become so, and the hybrid hasn't tested any other charge. The valence-band top is the perfect cell's highest level, moved by r²SCAN's step from its k-point to the true top, and the gap of 5.7 eV is HSE06's by our DFT code. These values leave out spin–orbit coupling, which hardly changes the ground state's gap.", "As the Fermi level rises through the gap, the defect's charge goes from 0 to −1. (0/−1) lies 1.09 eV above the valence-band top and 4.63 eV below the conduction-band bottom. No positive state was found to be stable in the gap (but no starting structure put a second hole into the first one's distortion).", "Counting from the valence-band top, the study from r²SCAN's energies, in the same gap, has (0/−1) at 1.97 eV. That study's energy at a charge of 0 isn't plain r²SCAN's, whose self-interaction tends to spread a carrier. The trapped hole's energy is taken from its orbital, as calculated in the same structure without that carrier.", "At a charge of −1, it has 4 O at 1.72 to 1.74 Å, where Si had 4 O at 1.62 Å. At a charge of 0, with one unpaired electron and 78% of the atoms' spin on one O, it has 4 O at 1.69 to 1.80 Å, where Si had 4 O at 1.62 Å.", "With self-interaction taken out, the study in r²SCAN traps a hole 1.97 eV from the valence-band top, at a charge of 0. Methods can differ by half an eV or more on such a carrier, even on one structure.", "HSE06 often makes so wide a gap too narrow, by a few tenths of an eV or, in the widest, by over 2 eV, so levels may lie further from one edge or both than is given, and one just inside the true gap may be missed."]}, "run_times": {"this_property": ["Our DFT code, r²SCAN single point (28 atoms, 48 k-points): 28 s on 4 vCPUs (Intel Xeon).", "Our DFT code, HSE06 single point with band energies (28 atoms, 18 k-points, bands at 1 k-point): 35 s on 16 vCPUs (AMD EPYC).", "Our DFT code, r²SCAN single point with band energies (28 atoms, 75 k-points, bands at 4 k-points): 21 s on 4 vCPUs (Intel Xeon).", "Our DFT code, r²SCAN DFPT Γ-point phonons, permittivity and Born charges with their ground state (28 atoms, 48 k-points, further k-points of its own for the field's response): 81 s on 16 vCPUs (AMD EPYC).", "pydefect, finite-size charge corrections, 16 runs: 2 to 5 s each on 4 vCPUs (AMD EPYC), summing to 49 s.", "Its runs, timed or not, include those on the perfect crystal, and the semilocal search for the defect's structures."]}}